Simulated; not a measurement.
{"formula": "CsRbCo2Cl8", "space_group": "P-1", "property": "magnetic ground state among collinear orders", "method": {"name": "r²SCAN+U+rVV10 (U = 2.3 eV on Co)", "program": "dft", "known_error": "On oxides and halides with a U in our tests, it told rightly whether a magnet has a net moment or is an antiferromagnet in 158 of 184, missed measured ordered moments by 0.3 μB on average, and gave an order to 10 of 11 that really have none. Its competing phases and elements may have used any of our builds. Put on one zero, their energies agreed within 0.13 meV per atom in nine of ten, but about one magnetic run in fifty ended in another state."}, "notes": ["The moments are spins alone, and a site's is that within a sphere whose radius is about 0.4 of its atom's shortest bond.", "A label such as Cl3 counts that element's sites, in the structure's order.", "In our tests on five chlorides and bromides, the gap in r²SCAN with a U was up to 1.5 eV too narrow.", "With a U, an order of the d orbitals can distort a crystal far more than it really does."], "caution": "Some of these results are doubtful; see the notes after them.", "structure": {"cell": {"a": 6.659, "b": 6.789, "c": 9.987, "alpha": 71.22, "beta": 70.89, "gamma": 61.11}, "sites": [["Cs", "1a", 0, 0, 0], ["Rb", "1h", 0.5, 0.5, 0.5], ["Co", "2i", 0.2651, 0.2552, 0.2257], ["Cl", "2i", 0.0163, 0.439, 0.6962], ["Cl", "2i", 0.1656, 0.9694, 0.3101], ["Cl", "2i", 0.3326, 0.34, 0.9908], ["Cl", "2i", 0.427, 0.8544, 0.6892]], "relaxed_in": "r²SCAN+U+rVV10 (U = 2.3 eV on Co)", "starting_structure": "a calculated one from the Alexandria database"}, "values": {"magnetic_order": "antiferromagnetic", "kind_of_order_is_decided_in_this_method": true, "net_moment_μB_per_formula_unit": 0.0, "site_moments_μB": {"Co": [2.85, -2.85], "Cl3": [0.18, -0.18], "Cl1": [0.17, -0.17], "Cl2": [0.17, -0.17], "Cl4": [0.16, -0.16]}, "list_of_orders": [{"order": "the ground state's order (spins opposed in none of the Co–Co pairs at 5.69 Å, all at 5.77 Å and all at 6.35 Å)", "energy_meV_per_magnetic_atom": -4.7}, {"order": "spins opposed in none of the Co–Co pairs at 5.69 Å, all at 5.77 Å and none at 6.35 Å", "energy_meV_per_magnetic_atom": -4.4}, {"order": "spins opposed in all of the Co–Co pairs at 5.69 Å, none at 5.77 Å and all at 6.35 Å", "energy_meV_per_magnetic_atom": -4.2}, {"order": "spins opposed in all of the Co–Co pairs at 5.69 Å, none at 5.77 Å and none at 6.35 Å", "energy_meV_per_magnetic_atom": -4.0}, {"order": "parallel spins", "energy_meV_per_magnetic_atom": 0}]}, "ground_state": {"method": "r²SCAN+U+rVV10", "program": "dft", "energy_above_hull_meV_per_atom": 82}, "notes_on_the_results": {"notes": ["By their coarse meshes of k-points, the list's energies can be several meV off.", "The crystal's relaxation began in space group R-3 with 12 atoms in the primitive cell, and didn't keep that symmetry.", "Spins are parallel out to 5.69 Å, and opposed in all of the Co–Co pairs at 5.77 Å and in all at 6.35 Å. The spins form alternating (101) layers, 5.4 Å apart.", "This is the lowest state found from 22 collinear starts. The list's distances and energies, per Co, are from rougher runs with fewer k-points, on the structure relaxed from parallel spins. With the full k-points, and relaxed only where that promised a gain, this state lies 4.6 meV per Co below parallel spins. Relaxing this order promised next to no gain, so its structure is the one to which the parallel start relaxed. The list leaves out further states, from −3.7 up.", "The electrons with a U may settle in several states, and this is the lowest that a search found in this cell. The orbitals with a U have less symmetry than the starting structure, and the atoms were free to follow. A run that starts from free atoms' orbitals, with high parallel spins, ends instead in a metal. That lies 57 meV per atom above the lowest state that a search of the orbitals finds, with both on a starting guess that a learned potential had relaxed and DFT hadn't."]}}